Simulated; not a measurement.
{"formula": "Na4P3", "space_group": "Cmcm", "property": "band gap", "method": {"name": "HSE06, without phonons or spin–orbit coupling", "program": "dft", "known_error": "In our tests HSE06 closed several narrow gaps, of up to 0.3 eV, and an optical one of 0.75 eV. A zero can also be false where the real crystal has a lower symmetry."}, "values": {"band_gap_eV": 0.0}, "structure": {"cell": {"a": 4.401, "b": 10.048, "c": 13.753}, "sites": [["Na", "4a", 0, 0, 0], ["Na", "4c", 0, 0.0116, 0.25], ["Na", "8f", 0, 0.3002, 0.1074], ["P", "4c", 0, 0.7165, 0.25], ["P", "8f", 0, 0.3973, 0.6159]], "relaxed_in": "r²SCAN", "starting_structure": "a calculated one from the Open Quantum Materials Database"}, "ground_state": {"method": "r²SCAN", "program": "dft", "energy_above_hull_meV_per_atom": 3, "band_gap_eV": 0.0, "magnetic_order": "none"}, "run_times": {"this_property": ["HSE06 single point with band energies (14 atoms, 54 k-points, bands at 8 k-points): 13 s on 16 vCPUs (AMD EPYC)."]}}